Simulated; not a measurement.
{"formula": "ZrCoZn2", "space_group": "Pmmn", "property": "Bader charges", "method": {"name": "r²SCAN, with Bader's analysis of the density", "program": "our DFT code", "known_error": "In our tests on over 100 crystals, our DFT code's and VASP's mean charges of an element differed by 0.01 e in the median, and by about 0.3 e at most, in perchlorates, where our DFT code's match a calculation with all the electrons."}, "notes": ["A Bader charge is not an oxidation state: in a salt it's usually smaller, and in an alloy it also counts how the atoms share the space.", "Our own script averages the atoms' charges, and gives any maximum of the density on a bond between two like atoms of a non-metal or metalloid to those atoms.", "Electrons between the atoms, as in an electride, count as an atom's unless the density has a maximum there.", "The remaining notes are on the crystal's structure and ground state.", "r²SCAN puts the magnetic metals Cr, Fe and Co too low in energy beside many of their compounds, so one that has been made can seem unstable, most of all where that element is among its competing phases.", "r²SCAN can give a metal moments that are too large, or that the real one lacks, and can choose the wrong order."], "caution": "The crystal's structure or ground state is in some doubt; see the notes after the results.", "values": {"mean_charges_e": {"Zr": 1.5, "Co": -0.95, "Zn": -0.28}, "mean_basin_volumes_Å3": {"Zr": 14.7, "Co": 16.5, "Zn": 14.9}}, "structure": {"origin_choice": 2, "cell": {"a": 4.117, "b": 5.364, "c": 5.516}, "sites": [["Zr", "2a", 0.25, 0.25, 0.0799], ["Co", "2b", 0.25, 0.75, 0.2329], ["Zn", "4e", 0.25, 0.0045, 0.627]], "relaxed_in": "r²SCAN", "starting_structure": "a calculated one from the Alexandria database"}, "ground_state": {"method": "r²SCAN", "program": "our DFT code", "energy_above_hull_meV_per_atom": 71, "magnetic_order": "antiferromagnetic"}, "notes_on_the_results": {"notes": ["The remaining notes are on the crystal's structure and ground state.", "In its magnetic order, a distortion shifts atoms by up to 0.01 Å, which is averaged out in the structure that is given."]}, "run_times": {"this_property": ["Our DFT code, r²SCAN single point with Bader charges (32 atoms, 180 k-points, spin-polarised): 4.5 min on 16 vCPUs (Intel Xeon)."]}}